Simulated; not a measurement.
{"formula": "La10S19", "space_group": "P4_2/n", "property": "surface energy and band edges", "of": {"face": "(1 0 1)", "termination": "half a plane of S, with LaS at 0.22 Å beneath it as cut"}, "method": {"name": "r²SCAN on a slab, with HSE06 for the band edges that are marked so", "program": "dft", "known_error": "In our tests on ten faces, ionisation energies were on average 0.4 eV off in HSE06 and 0.8 in r²SCAN, and up to 1.1 and 1.7 too low (MgO), and seven faces' affinities 0.3 and 0.4 eV off on average, and up to 0.9 and 1.2; the surface energy is untested."}, "notes": ["The cut leaves half of one plane on each side, and a face that ends in a whole plane can have very different values.", "The cut breaks 18.6 La–S (2.90 to 3.24 Å) bonds per nm², for the two new faces together.", "The slab is bare and stoichiometric. A learned potential (PET-OMat) chose its cut and starting positions, from which r²SCAN relaxed it, with its middle held. A reconstruction may have been missed."], "structure": {"origin_choice": 2, "cell": {"a": 9.164, "c": 16.39}, "sites": [["La", "4e", 0.75, 0.25, 0.113], ["La", "8g", 0.041, 0.1519, 0.3769], ["La", "8g", 0.0562, 0.1465, 0.8986], ["S", "2a", 0.25, 0.25, 0.25], ["S", "4e", 0.75, 0.25, 0.4329], ["S", "8g", 0.0299, 0.6998, 0.2511], ["S", "8g", 0.0485, 0.1509, 0.0754], ["S", "8g", 0.0537, 0.148, 0.5619], ["S", "8g", 0.0822, 0.6098, 0.75]], "relaxed_in": "r²SCAN", "starting_structure": "a calculated one from the Materials Project", "slab": {"atoms": 174, "thickness_A": 24.0, "surface_cell": {"a": 9.16, "b": 18.78, "gamma": 90.0}}}, "values": {"surface_energy_J_per_m2": 0.79, "ionisation_energy_eV": 4.93, "electron_affinity_eV": 3.95, "ionisation_energy_hse06_eV": 5.27, "electron_affinity_hse06_eV": 3.88, "gap_at_face_eV": 0.98, "tensile_surface_stress_averaged_over_directions_N_per_m": 0.2, "outer_atoms_move_out_from_slab_middle_A": {"S": -0.04}}, "ground_state": {"method": "r²SCAN", "program": "dft", "energy_above_hull_meV_per_atom": 0, "magnetic_order": "none"}, "notes_on_the_results": {"notes": ["Another cut of this face gives 0.72 J/m².", "The remaining notes are on the crystal's structure and ground state.", "At its size, the gap in r²SCAN is typically 20 to 40% too narrow, by our tests, and can be under half the real one."]}, "run_times": {"this_property": ["The learned potential PET-OMat, first guess at the structure, which DFT may not use (58 atoms): 9 s on 4 vCPUs (AMD EPYC).", "The learned potential PET-OMat, screening and relaxations of candidate slabs, 4 runs: from 2.1 min (at most 128 atoms, 1 face) to 12 min (at most 200 atoms, 7 faces) on 16 vCPUs (AMD EPYC), summing to 25 min.", "r²SCAN relaxation in a fixed cell, 8 runs (cell with vacuum): from 56 s (58 atoms, 9 k-points, 4 steps) to 10 min (174 atoms, 6 k-points, 5 steps) on 16 vCPUs (Intel Xeon), summing to 37 min.", "r²SCAN single point, 18 runs: from 7 s (58 atoms, 4 k-points, cell with vacuum) to 15 min (174 atoms, 8 k-points, cell with vacuum) on 16 vCPUs, summing to 62 min.", "r²SCAN single point, 2 runs (174 atoms, 24 k-points, cell with vacuum): 20 to 25 min each on 32 vCPUs (Intel Xeon).", "r²SCAN single point with band energies, 6 runs: from 19 s (58 atoms, 18 k-points, bands at 1 k-point) to 16 min (174 atoms, 8 k-points, bands at 10 k-points, cell with vacuum) on 16 vCPUs (Intel Xeon), summing to 42 min.", "HSE06 single point (58 atoms, 4 k-points): 62 s on 32 vCPUs (Intel Xeon).", "HSE06 single point, 4 runs (cell with vacuum): from 2.9 min (58 atoms, 4 k-points) to 15 min (116 atoms, 2 k-points) on 16 vCPUs (Intel Xeon), summing to 38 min.", "Together these used 79 vCPU-hours.", "These runs were for 6 cuts of its faces together."]}}